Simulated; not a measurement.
{"formula": "NiIr5", "space_group": "Cmmm", "property": "Bader charges", "method": {"name": "r²SCAN, with Bader's analysis of the density", "program": "our DFT code", "known_error": "In our tests on over 100 crystals, our DFT code's and VASP's mean charges of an element differed by 0.01 e in the median, and by about 0.3 e at most, in perchlorates, where our DFT code's match a calculation with all the electrons."}, "notes": ["Sites are numbered by element in the order of the structure's list, and are given only where an element's atoms differ by 0.05 e or more.", "A Bader charge is not an oxidation state: in a salt it's usually smaller, and in an alloy it also counts how the atoms share the space.", "Our own script averages the atoms' charges, and gives any maximum of the density on a bond between two like atoms of a non-metal or metalloid to those atoms.", "Electrons between the atoms, as in an electride, count as an atom's unless the density has a maximum there.", "The values leave out spin–orbit coupling.", "The remaining notes are on the crystal's structure and ground state.", "r²SCAN can give a metal moments that are too large, or that the real one lacks, and can choose the wrong order."], "caution": "The crystal's structure or ground state is in some doubt; see the notes after the results.", "structure": {"cell": {"a": 3.813, "b": 11.397, "c": 3.793}, "sites": [["Ni", "2a", 0, 0, 0], ["Ir", "2c", 0.5, 0, 0.5], ["Ir", "4i", 0, 0.3311, 0], ["Ir", "4j", 0, 0.1636, 0.5]], "relaxed_in": "r²SCAN", "starting_structure": "a calculated one from the Alexandria database"}, "values": {"mean_charges_e": {"Ni": 0.38, "Ir": -0.08}, "charges_of_unlike_sites_e": {"Ir1": -0.13, "Ir2": -0.04, "Ir3": -0.09}, "mean_basin_volumes_Å3": {"Ni": 9.6, "Ir": 14.6}}, "ground_state": {"method": "r²SCAN", "program": "our DFT code", "energy_above_hull_meV_per_atom": 49, "magnetic_order": "ferromagnetic", "kind_of_order_is_decided_in_this_method": false}, "notes_on_the_results": {"notes": ["The remaining notes are on the crystal's structure and ground state.", "Another structure of this formula, one from Alexandria in space group Pmmn, lies 11 meV per atom below the crystal.", "The magnetic order is undecided, since the lowest states are too close to rank with confidence."]}, "run_times": {"this_property": ["Our DFT code, r²SCAN single point with Bader charges (6 atoms, 1,536 k-points, spin-polarised): 45 s on 16 vCPUs (AMD EPYC)."]}}